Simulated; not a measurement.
{"formula": "Co3AuSb12", "space_group": "R-3", "property": "plasma frequency and Fermi velocity", "method": {"name": "r²SCAN+rVV10", "program": "The DFT code and BoltzTraP2 26.3.1", "known_error": "In our tests on 28 metals, its plasma frequencies missed the measured ones by 13% in the median and were mostly too high, most of all in the magnets Fe and FeSn, at 1.7 and 2.6 times the measured."}, "notes": ["BoltzTraP2 interpolated the bands from 1850 irreducible k-points. The sums over the Fermi surface are at 300 K, without spin–orbit coupling. The plasma frequency is Drude's, unscreened. All electrons are taken to have one mean free path λ, which isn't calculated. Correlations that make electrons heavier are left out.", "These are the figures of the magnetic order that is given, and can change much with that order.", "The remaining notes are on the crystal's structure and ground state.", "r²SCAN puts the magnetic metals Cr, Fe and Co too low in energy beside many of their compounds, so one that has been made can seem unstable, most of all where that element is among its competing phases."], "caution": "The crystal's structure or ground state is in some doubt; see the notes after the results.", "structure": {"cell": {"a": 13.046, "c": 7.914}, "sites": [["Co", "9d", 0.5, 0, 0.5], ["Au", "3b", 0, 0, 0.5], ["Sb", "18f", 0.0073, 0.1833, 0.3224], ["Sb", "18f", 0.0572, 0.7836, 0.115]], "relaxed_in": "r²SCAN+rVV10", "starting_structure": "a calculated one, made by putting other elements into a structure from the Materials Project or the Crystallography Open Database and relaxing it with the learned potential PET-OMat"}, "values": {"plasma_frequency_eV": 2.45, "rms_fermi_velocity_1e5_m_per_s": 3.55, "resistivity_times_mean_free_path_1e-16_ohm_m2": 31.7, "lowest_plasma_frequency_eV": 2.39, "highest_plasma_frequency_eV": 2.48, "resistivity_times_mean_free_path_along_best_axis_1e-16_ohm_m2": 31.0, "resistivity_times_mean_free_path_along_worst_axis_1e-16_ohm_m2": 33.4, "spin_polarisation_of_current_percent": 48}, "ground_state": {"method": "r²SCAN+rVV10", "program": "dft", "energy_above_hull_meV_per_atom": 49, "magnetic_order": "ferromagnetic", "kind_of_order_is_decided_in_this_method": false}, "notes_on_the_results": {"notes": ["The plasma frequency is 2.48 eV in the ab plane and 2.39 along c, with a root mean square of 2.45.", "The resistivity times λ is 31.0 × 10⁻¹⁶ Ω m² in the ab plane and 33.4 along c, with a harmonic mean of 31.7.", "The mean plasma frequency is 2.11 eV for the majority spin and 1.24 eV for the minority spin, which add in squares. In these sums the two spins have 0.23 and 0.22 states per eV and atom, with root-mean-square velocities of 4.27 and 2.58 × 10⁵ m/s. With one relaxation time, the current's spin polarisation is 48%, in favour of the majority spin.", "The remaining notes are on the crystal's structure and ground state.", "The magnetic order is undecided, since the lowest states are too close to rank with confidence. DFT often gives a metal weak moments that the real one lacks, so this one's may not be real."]}, "run_times": {"this_property": ["r²SCAN+rVV10 single point with band energies, 13 runs (16 atoms, 256 k-points, spin-polarised): from 35 s (bands at 91 k-points) to 3.7 min (bands at 462 k-points) on 16 vCPUs, summing to 27 min.", "BoltzTraP2, band interpolation and Boltzmann transport, 5 runs (16 atoms, 13 bands): from 5 s (40 irreducible k-points) to 31 s (1,850 irreducible k-points) on 4 vCPUs (AMD EPYC), summing to 58 s.", "Together these used 7.2 vCPU-hours."]}}